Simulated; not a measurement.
{"formula": "Hf2TiSi2", "space_group": "P4/mbm", "property": "magnetic ground state among collinear orders", "method": {"name": "r²SCAN", "program": "dft", "known_error": "On metals with no moment on V to Ni or in an f shell in our tests, it told rightly whether a magnet has a net moment or is an antiferromagnet in 4 of 7, gave moments to 7 of 18 that have no magnetic order, and made weak magnets' moments several times too large. Its competing phases and elements may have used any of our builds. Put on one zero, their energies agreed within 0.13 meV per atom in nine of ten, but about one magnetic run in fifty ended in another state."}, "notes": ["The moments are spins alone, and a site's is that within a sphere whose radius is about 0.4 of its atom's shortest bond.", "The values with spin–orbit coupling rest on a further run, with no atom moved and the spins started along c. All the others leave it out."], "caution": "Some of these results are doubtful; see the notes after them.", "values": {"magnetic_order": "antiferromagnetic", "kind_of_order_is_decided_in_this_method": true, "net_moment_μB_per_formula_unit": 0.0, "site_moments_μB": {"Ti": [0.66, -0.66]}, "with_spin_orbit": {"sizes_of_spin_moments_μB": {"Ti": 0.64}}, "without_it_on_the_same_k_points": {"sizes_of_spin_moments_μB": {"Ti": 0.65}}, "list_of_orders": [{"order": "the ground state's order (spins opposed in all of the Ti–Ti pairs at 3.70 Å, all at 4.81 Å and none at 6.80 Å)", "energy_meV_per_magnetic_atom": -28}, {"order": "spins opposed in all of the Ti–Ti pairs at 3.70 Å, none at 4.81 Å and none at 6.80 Å", "energy_meV_per_magnetic_atom": -14.6}, {"order": "spins opposed in all of the Ti–Ti pairs at 3.70 Å, half at 4.81 Å and all at 6.80 Å", "energy_meV_per_magnetic_atom": -12.1}, {"order": "spins opposed in all of the Ti–Ti pairs at 3.70 Å, half at 4.81 Å and half at 6.80 Å", "energy_meV_per_magnetic_atom": -9.3}, {"order": "no moments", "energy_meV_per_magnetic_atom": 0}]}, "structure": {"cell": {"a": 6.801, "c": 3.711}, "sites": [["Hf", "4g", 0.1738, 0.6738, 0], ["Ti", "2b", 0, 0, 0.5], ["Si", "4h", 0.3738, 0.8738, 0.5]], "relaxed_in": "r²SCAN", "starting_structure": "a calculated one from the Alexandria database"}, "ground_state": {"method": "r²SCAN", "program": "dft", "energy_above_hull_meV_per_atom": 29}, "notes_on_the_results": {"notes": ["By their coarse meshes of k-points, the list's energies can be several meV off.", "Spins are opposed in all of the Ti–Ti pairs at 3.71 Å and in all at 4.81 Å. Only some starts reach its moments, and DFT often gives such a metal moments that the real one lacks, so this one's may not be real.", "This is the lowest state found from 13 collinear starts. The list's distances and energies, per Ti, are from rougher runs with fewer k-points, on the structure relaxed from parallel spins. With the two compared states relaxed and with the full k-points, this state lies 29 meV per Ti below the state without moments. The list leaves out further states, from −9.2 up."]}}